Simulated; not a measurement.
{"property": "XPS core-level shifts at a defect", "host": "wurtzite ZnO", "formula": "ZnO", "space_group": "P6_3mc", "defect": "N on a site of O next to Si on a site of Zn", "symbol": "N_O–Si_Zn(+1)", "charge": 1, "series": ["Core-level shifts of N in wurtzite ZnO", "Core-level shifts of Si in wurtzite ZnO", "Core-level shifts of the host's atoms around a guest on a site of O next to Si on a site of Zn in wurtzite ZnO"], "method": "Every value is calculated by DFT, and not measured, in the plane-wave PAW program VASP 6.6.1. The cell has 140 sites, on a lattice from r²SCAN in our DFT code, with one mean-value k-point, a cutoff of 410 eV, a finer grid for the density than usual and the PAW files N, O, Si_GW and Zn. The start is the lowest state of this charge in an earlier search of many sites, shapes and spins, in r²SCAN and HSE06. Its relaxation is in the meta-GGA r²SCAN, as a closed shell. That state's bonds, charges and core levels are used to choose at most three atoms, within 5.5 Å of the defect. On that structure, r²SCAN, the screened hybrid HSE06 and the GGA PBEsol give each one's binding energy as the difference of two total energies (ΔSCF), without and with a whole core hole. Its electron leaves the cell, the valence electrons relax, and the atoms and the other core electrons are held. The hole has no spin, and there is no spin–orbit coupling. Such an energy holds a constant of the PAW file, so only its shift is given, from a reference in the same supercell. Our own code aligns each cell with the perfect one by its far atoms' core levels, and takes out the potential of a charged defect's images, as Kumagai and Oba's point charges (Phys. Rev. B 89, 195205) in the crystal's calculated static permittivity. Bader charges are from critic2, with the smooth valence density summed in the whole density's basins, so they can differ from all-electron ones. The warm-ups start from neutral atoms' density, which in a charged cell draws a harmless warning from VASP's mixer (BRMIX).", "definitions": "A positive shift is to a higher binding energy. It's that between two peaks of one sample, with one Fermi level, in the limit of few defects. A defect that moves the Fermi level also moves all the peaks together, which isn't counted. A charged defect's own potential is counted, with no screening by free carriers or by a nearby defect of the other sign. The initial-state part is from the Kohn–Sham core level in the ground state, and the screening part is the rest, which is negative where the electrons screen the hole better than at the reference. The final state is the one that an SCF with a closed shell reached, and there are no satellites, widths or intensities. Few atoms lie beside a dilute defect, so a shift doesn't show that its peak could be seen. A small v is a vacancy.", "lab_check": "This method missed its lab check, whose mark was a mean miss of 25%. On 36 shifts of a host's atom with one or two known bonds changed, r²SCAN's mean miss was 0.63 eV, or 56% of the measured shifts' mean size (59% in HSE06 and 52% in PBEsol). Of the 34 that were measured at 0.3 eV or more, it gave 33 the right sign and 1 almost no shift, but it gave the smaller shift of Si–H in silicon the wrong sign. All are lines of O, C, Si, Ge or As, so no metal's line was checked, and none was measured at a lone defect in a bulk crystal. They are of the same bond at a surface, at an interface or in a film, where its strain, screening and charge differ. Our shift was too large in 13 of the 14 where our defect was charged (mostly O–H), and too small in 15 of the 22 where it was neutral. On 6 shifts between two forms of a guest, mostly in heavily doped or implanted samples, r²SCAN's mean miss was 2.55 eV (89%), with every sign right. Most of that miss is from two shifts in SiO₂ between forms of opposite charge, which it made about 2.5 times too large.", "known_error": "In our tests in r²SCAN, a cell about twice as large moved 35 shifts at 16 charged defects by a mean 0.02 eV (1.5% of their mean size) and at most 0.08, and 12 shifts at 6 neutral ones by a mean 0.04 eV (6%) and at most 0.15, at a deep defect in silicon. A cutoff of 600 eV with harder PAW files for the light elements moved 20 shifts by a mean 0.01 eV (0.7%). Like atoms' core levels in the perfect cells differ by up to 0.04 eV, and mostly by under 0.01, so a shift of under 0.1 eV means little. Searching 61 defects again, with three times the random moves, found a lower state at 7 of their 183 stable charges (4%).", "notes": ["In our tests on a few gas molecules, the frozen core of this PAW file for Si made Si 2p shifts about 10% larger than all-electron ΔSCF's in PySCF with bonds to F or Cl, and about 20% with bonds to O."], "lines": [{"line": "N 1s", "atom": "N1", "which": "the defect's own N", "neighbours_in_r²SCAN": "1 Si at 1.69 Å and 3 Zn at 1.99 Å", "Bader_charge_in_r²SCAN_e": -1.86, "against": "the line of N_O(-1) in the same crystal", "shift_eV": {"r²SCAN": 1.91, "HSE06": 2.03, "PBEsol": 1.74}, "agreement_between_methods": "The three methods agree on the sign. They span 0.29 eV, or 15% of their mean size.", "parts_in_r²SCAN_eV": {"initial_state": 1.47, "screening": 0.44}, "alignment_and_images_included_in_r²SCAN_eV": 0.78, "reference_sites_in_r²SCAN": [{"neighbours": "4 Zn at 1.91 Å", "Bader_charge_e": -1.48}]}, {"line": "Si 2p", "atom": "Si2", "which": "the defect's own Si", "neighbours_in_r²SCAN": "1 N at 1.69 Å and 3 O at 1.69 Å", "Bader_charge_in_r²SCAN_e": 3.14, "against": "the line of Si_Zn(+2) in the same crystal", "shift_eV": {"r²SCAN": -1.12, "HSE06": -1.15, "PBEsol": -1.02}, "agreement_between_methods": "The three methods agree on the sign. They span 0.13 eV, or 12% of their mean size.", "parts_in_r²SCAN_eV": {"initial_state": -0.96, "screening": -0.16}, "alignment_and_images_included_in_r²SCAN_eV": -0.36, "reference_sites_in_r²SCAN": [{"neighbours": "4 O at 1.66 to 1.67 Å", "Bader_charge_e": 3.19}]}, {"line": "O 1s", "atom": "O4", "which": "the O whose bonds the defect changes most, or one of several such, which is on or near a site of its own, 1.7 Å from the nearest part of the defect", "neighbours_in_r²SCAN": "1 Si at 1.69 Å and 3 Zn at 2.09 to 2.14 Å", "Bader_charge_in_r²SCAN_e": -1.48, "against": "the line of O in the perfect crystal", "shift_eV": {"r²SCAN": 1.53, "HSE06": 1.6, "PBEsol": 1.41}, "agreement_between_methods": "The three methods agree on the sign. They span 0.19 eV, or 13% of their mean size.", "parts_in_r²SCAN_eV": {"initial_state": 1.24, "screening": 0.29}, "alignment_and_images_included_in_r²SCAN_eV": 0.41, "reference_sites_in_r²SCAN": [{"neighbours": "4 Zn at 1.97 to 1.98 Å", "Bader_charge_e": -1.27}]}], "structure_in_r²SCAN": {"shape": "One N lies on a 4-fold site of O, with 1 Si at 1.69 Å and 3 Zn at 1.99 Å. One Si lies on a 4-fold site of Zn, with 1 N at 1.69 Å and 3 O at 1.69 Å. Those two atoms are 1.69 Å apart.", "largest_force_eV_per_Å": 0.02, "triplet_above_the_closed_shell_at_this_structure_and_k_point_eV": 2.03, "nearest_and_most_shifted_atoms": {"columns": "atom, x, y and z (Å from the defect's middle), Bader charge (e), and initial-state shift (eV; N 1s, O 1s, Si 2p and Zn 2p) from its own site in the perfect crystal, or for one of the defect's own atoms from its reference", "rows": ["N1 0.692 -0.399 -0.271 -1.86 +1.47", "Si2 -0.692 0.399 0.271 +3.14 -0.96", "O3 -0.752 2.005 -0.249 -1.48 +1.22", "O4 -2.113 -0.351 -0.249 -1.48 +1.24", "O5 -0.754 0.434 1.961 -1.48 +1.22", "Zn6 0.873 -2.305 0.258 +1.24 +0.36", "Zn7 2.436 0.394 0.256 +1.24 +0.37", "Zn8 0.879 -0.507 -2.251 +1.24 +0.35", "Zn9 0.930 -0.537 2.838 +1.28 +0.68", "O10 -0.722 0.416 -2.999 -1.27 +0.31", "Zn11 -2.373 -0.526 2.866 +1.28 +0.71", "Zn12 -0.729 2.316 2.868 +1.28 +0.71", "O13 0.886 -2.395 2.259 -1.27 +0.27", "O14 2.520 0.428 2.260 -1.27 +0.28", "Zn15 -2.314 -0.501 -2.375 +1.27 +0.70", "Zn16 0.936 3.191 0.278 +1.28 +0.73", "Zn17 -2.299 -2.406 0.275 +1.28 +0.73", "Zn18 -3.974 0.450 0.282 +1.28 +0.71"]}, "references": {"N_O(-1)": "One N lies on a 4-fold site of O, with 4 Zn at 1.91 Å.", "Si_Zn(+2)": "One Si lies on a 4-fold site of Zn, with 4 O at 1.66 to 1.67 Å."}, "primitive_cell_Å": ["3.2354 0.0000 0.0000", "-1.6177 2.8020 0.0000", "0.0000 0.0000 5.2115"], "supercell_matrix": [[2, 4, -1], [1, -3, -1], [-4, -3, -1]], "nearest_image_Å": 12.4}, "run_times": ["r²SCAN relaxation in VASP, with core levels and a triplet's single point, 3 runs (140 atoms): 582 to 1,134 s each on 16 vCPUs (AMD EPYC, Intel Xeon).", "r²SCAN relaxation of the perfect cell in VASP, with core levels (140 atoms): 606 s on 16 vCPUs (AMD EPYC).", "r²SCAN single point in VASP, and its Bader charges in critic2, 4 runs (140 atoms): 330 to 525 s each on 16 vCPUs (AMD EPYC).", "r²SCAN single points without a core hole and with each, in VASP, from a semilocal warm-up, 4 runs (140 atoms): 648 to 1,777 s each on 16 vCPUs (AMD EPYC).", "HSE06 single point without a core hole, in VASP, from a semilocal warm-up, 4 runs (140 atoms): 999 to 2,661 s each on 16 vCPUs (AMD EPYC, Intel Xeon).", "HSE06 single point with a core hole, in VASP, from a semilocal warm-up, 6 runs (140 atoms): 1,471 to 1,996 s each on 16 vCPUs (AMD EPYC).", "PBEsol single points without a core hole and with each, in VASP, from a semilocal warm-up, 4 runs (140 atoms): 446 to 800 s each on 16 vCPUs (AMD EPYC).", "PBEsol single point without a core hole, in VASP, from a semilocal warm-up (140 atoms): 241 s on 16 vCPUs (AMD EPYC)."]}